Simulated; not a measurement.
{"conductor": "Ir (fcc)", "boundary": "Σ5 (210)[001] symmetric tilt boundary", "disorientation_deg": 36.9, "guest": "C", "series": ["The resistance that guests add to the Σ5 (210)[001] symmetric tilt boundary of Ir (fcc)", "The resistance that C adds to conductors' grain boundaries"], "method": "Landauer transmission at zero bias between two semi-infinite perfect crystals, from plane-wave PAW DFT in our DFT code, in r²SCAN, PBEsol, LAK (the meta-GGA of Lebeda, Aschebrock and Kümmel) and PBEsol+SOC (with spin–orbit coupling), all on one structure. The junction's potential comes from a slab of 56 atoms, with about 15 Å or more of each crystal, k-points that span 38 Å or more, a Gaussian smearing of 0.1 eV and no search for lower electronic states. Each crystal's potential comes from a bulk run of its own. The plane waves fade out smoothly around 570 eV in r²SCAN, 390 eV in PBEsol, 570 eV in LAK and 390 eV in PBEsol+SOC. The conductance per area, G, is averaged over the electrons' energies at 300 K, with the atoms at rest, and is summed over 846 inequivalent k-points in r²SCAN, which the program refined. With G₁ and G₂ the perfect crystals' ballistic conductances, the specific resistance is 1/G − (1/G₁ + 1/G₂)/2, a formula that takes the arriving electrons' directions to be randomised. 1 fΩ m² is 10⁻¹⁵ Ω m². Those sizes and methods are of the cell with 6.05 guests per nm². The clean boundary has the same cutoffs, in its own repeat.", "structure_found_by": "The clean boundary is flat, ordered and at 0 K. 5,099 trials on interatomic potentials, ranked by the learned potential PET-MAD, proposed its forms. r²SCAN relaxed the best in a periodic bicrystal, whose boundaries are about 13 Å apart, and this is the lowest that ended soundly, or the simplest that ties with it. It was then set between two perfect crystals at r²SCAN's lattice, which were held at the offset of that bicrystal's grains, and r²SCAN relaxed the 18 Å between them again, in a slab with about 7 Å or more of each. At 1.21 guests per nm², a learned potential proposed the guest's sites, r²SCAN relaxed 7 of them, and the lowest sound one was taken. Each denser cell starts from that site in a smaller repeat, with no new search, so it needn't be the lowest form at its coverage, and whether it would form wasn't calculated. Every cell was relaxed as a bicrystal with guests at one of its two boundaries, whose grains could part and slide, and then between perfect crystals as the clean one was. The guests are an ordered array, and not a random one. The dilute guest had no moment over 0.1 μB, so no cell has spin.", "tests": "On 15 ordered grain boundaries in 11 conductors, 25 Å of each crystal in the slab changed the resistance by at most 0.5%. Relaxing a region about 10 Å thicker around each of those boundaries changed its resistance by at most 2%. As a second code, SIESTA with TBtrans repeated 200 of our smaller ordered boundaries in PBEsol, on the same structures and by the same formula. Of those, 95 had a guest, and 183 were drawn at random. It gave no result on 2 more. Our DFT code's whole resistance differed from SIESTA's by a median 1.3%, and by at most 20%. In seven null tests, in which the guest was the host's own atom in a shaken supercell, the resistance came within 1.5% of the clean boundary's, and our margin for a real change is twice that. Without the refined run, what the guests add in the main method moved by a median 0.2% of the clean boundary's resistance, and by at most 3%, in 51 cells of 19 cases. A null test at copper's coherent twin was then 3.6% off, so without that run the margin is 7% at a boundary that reflects under a tenth.", "lab_check": "We found no usable measurement of what a known amount of an impurity adds to a boundary's resistance. On elemental metals' clean boundaries this method missed its lab check, as in earlier studies, since real polycrystals resisted up to several times as much.", "the_dilute_site": {"about": "In r²SCAN, PBEsol and RPBE, on r²SCAN's structures, scaled to each method's lattice, at a fixed length and at 0 K. A negative energy favours the boundary over the guest's lowest site in the bulk. In 20 tests, twice the area moved such an energy by about 0.04 eV on average (3 to 6% of the mean size), and by 0.2 eV at most. The lab check above isn't of these energies.", "sort": "an added atom", "distance_from_the_boundary's_plane_A": 0.02, "segregation_energy_eV": {"r²SCAN": -1.7, "PBEsol": -1.71, "RPBE": -1.52}}, "by_coverage": [{"guests_per_nm2": 1.21, "guests'_spacing_along_their_rows_and_between_those_A": [8.6, 9.6], "doubts": ["Some of these results are doubtful; see the notes after them."], "results": {"r²SCAN": {"specific_resistance_fOhm_m2": 0.462, "conductance_per_fOhm_m2": 1.053, "perfect_crystal's_ballistic_conductance_per_fOhm_m2": 2.05, "percent_of_channels_reflected": 48.7, "program's_estimate_of_the_k_sum's_error_in_the_conductance_percent": 0.9}, "PBEsol": {"specific_resistance_fOhm_m2": 0.454, "conductance_per_fOhm_m2": 1.066, "perfect_crystal's_ballistic_conductance_per_fOhm_m2": 2.07, "percent_of_channels_reflected": 48.4, "program's_estimate_of_the_k_sum's_error_in_the_conductance_percent": 0.9}, "LAK": {"specific_resistance_fOhm_m2": 0.488, "conductance_per_fOhm_m2": 1.017, "perfect_crystal's_ballistic_conductance_per_fOhm_m2": 2.02, "percent_of_channels_reflected": 49.6, "program's_estimate_of_the_k_sum's_error_in_the_conductance_percent": 0.9}, "PBEsol+SOC": {"specific_resistance_fOhm_m2": 0.508, "conductance_per_fOhm_m2": 0.9816, "perfect_crystal's_ballistic_conductance_per_fOhm_m2": 1.96, "percent_of_channels_reflected": 49.8, "program's_estimate_of_the_k_sum's_error_in_the_conductance_percent": 0.9}}, "clean_boundary's_specific_resistance_fOhm_m2": {"r²SCAN": 0.456, "PBEsol": 0.448, "LAK": 0.485, "PBEsol+SOC": 0.496}, "added_resistance_fOhm_m2": {"r²SCAN": 0.007, "PBEsol": 0.006, "LAK": 0.004, "PBEsol+SOC": 0.011}, "added_as_percent_of_the_clean": {"r²SCAN": 1, "PBEsol": 1, "LAK": 1, "PBEsol+SOC": 2}, "agreement": "The change is within our margin of 3% in every method.", "in_r²SCAN": {"guest's_neighbours_within_1.25_times_its_shortest_bonds_A": {"Ir": [2.04, 2.04, 2.09, 2.09, 2.18, 2.18]}, "widening_over_the_clean_boundary_A": 0.06, "grains'_slide_from_the_start_A": 0.02, "largest_change_in_a_distance_under_3.5_A_from_the_start_A": 0.01, "guest's_Bader_charge_e": -0.63}, "notes_on_the_results": {"doubts": ["In r²SCAN and PBEsol and LAK and PBEsol+SOC this cell or the clean one lacks the second, refined self-consistent run, so their difference is less sure.", "In the transmission's longer slab r²SCAN leaves a force of 0.10 eV/Å on a relaxed atom."]}}, {"guests_per_nm2": 3.03, "guests'_spacing_along_their_rows_and_between_those_A": [4.7, 7.0], "doubts": ["Some of these results are doubtful; see the notes after them."], "results": {"r²SCAN": {"specific_resistance_fOhm_m2": 0.494, "conductance_per_fOhm_m2": 1.018, "perfect_crystal's_ballistic_conductance_per_fOhm_m2": 2.05, "percent_of_channels_reflected": 50.3, "program's_estimate_of_the_k_sum's_error_in_the_conductance_percent": 0.8}, "PBEsol": {"specific_resistance_fOhm_m2": 0.488, "conductance_per_fOhm_m2": 1.028, "perfect_crystal's_ballistic_conductance_per_fOhm_m2": 2.06, "percent_of_channels_reflected": 50.2, "program's_estimate_of_the_k_sum's_error_in_the_conductance_percent": 0.8}, "LAK": {"specific_resistance_fOhm_m2": 0.518, "conductance_per_fOhm_m2": 0.9868, "perfect_crystal's_ballistic_conductance_per_fOhm_m2": 2.02, "percent_of_channels_reflected": 51.1, "program's_estimate_of_the_k_sum's_error_in_the_conductance_percent": 0.8}, "PBEsol+SOC": {"specific_resistance_fOhm_m2": 0.553, "conductance_per_fOhm_m2": 0.9394, "perfect_crystal's_ballistic_conductance_per_fOhm_m2": 1.96, "percent_of_channels_reflected": 52.0, "program's_estimate_of_the_k_sum's_error_in_the_conductance_percent": 0.9}}, "clean_boundary's_specific_resistance_fOhm_m2": {"r²SCAN": 0.456, "PBEsol": 0.448, "LAK": 0.485, "PBEsol+SOC": 0.496}, "added_resistance_fOhm_m2": {"r²SCAN": 0.038, "PBEsol": 0.04, "LAK": 0.033, "PBEsol+SOC": 0.057}, "added_as_percent_of_the_clean": {"r²SCAN": 8, "PBEsol": 9, "LAK": 7, "PBEsol+SOC": 11}, "agreement": "All 4 methods with a value have it raise the resistance, by 7% to 11%.", "in_r²SCAN": {"guest's_neighbours_within_1.25_times_its_shortest_bonds_A": {"Ir": [2.04, 2.04, 2.12, 2.12, 2.16, 2.16]}, "widening_over_the_clean_boundary_A": 0.15, "grains'_slide_from_the_start_A": 0.02, "largest_change_in_a_distance_under_3.5_A_from_the_start_A": 0.14, "guest's_Bader_charge_e": -0.62}, "notes_on_the_results": {"doubts": ["In r²SCAN and PBEsol and LAK and PBEsol+SOC this cell or the clean one lacks the second, refined self-consistent run, so their difference is less sure.", "In the transmission's longer slab r²SCAN leaves a force of 0.10 eV/Å on a relaxed atom."]}}, {"guests_per_nm2": 6.05, "guests'_spacing_along_their_rows_and_between_those_A": [3.8, 4.3], "doubts": ["Some of these results are doubtful; see the notes after them."], "results": {"r²SCAN": {"specific_resistance_fOhm_m2": 0.923, "conductance_per_fOhm_m2": 0.7087, "perfect_crystal's_ballistic_conductance_per_fOhm_m2": 2.05, "percent_of_channels_reflected": 65.4, "program's_estimate_of_the_k_sum's_error_in_the_conductance_percent": 0.9}, "PBEsol": {"specific_resistance_fOhm_m2": 0.899, "conductance_per_fOhm_m2": 0.723, "perfect_crystal's_ballistic_conductance_per_fOhm_m2": 2.06, "percent_of_channels_reflected": 65.0, "program's_estimate_of_the_k_sum's_error_in_the_conductance_percent": 0.8}, "LAK": {"specific_resistance_fOhm_m2": 0.976, "conductance_per_fOhm_m2": 0.6796, "perfect_crystal's_ballistic_conductance_per_fOhm_m2": 2.02, "percent_of_channels_reflected": 66.4, "program's_estimate_of_the_k_sum's_error_in_the_conductance_percent": 0.8}, "PBEsol+SOC": {"specific_resistance_fOhm_m2": 0.893, "conductance_per_fOhm_m2": 0.7125, "perfect_crystal's_ballistic_conductance_per_fOhm_m2": 1.96, "percent_of_channels_reflected": 63.6, "program's_estimate_of_the_k_sum's_error_in_the_conductance_percent": 0.8}}, "clean_boundary's_specific_resistance_fOhm_m2": {"r²SCAN": 0.456, "PBEsol": 0.448, "LAK": 0.485, "PBEsol+SOC": 0.496}, "added_resistance_fOhm_m2": {"r²SCAN": 0.468, "PBEsol": 0.451, "LAK": 0.492, "PBEsol+SOC": 0.396}, "added_as_percent_of_the_clean": {"r²SCAN": 103, "PBEsol": 101, "LAK": 101, "PBEsol+SOC": 80}, "agreement": "All 4 methods with a value have it raise the resistance, by 80% to 103%.", "in_r²SCAN": {"guest's_neighbours_within_1.25_times_its_shortest_bonds_A": {"Ir": [1.99, 2.05, 2.05, 2.06, 2.17]}, "widening_over_the_clean_boundary_A": 0.26, "grains'_slide_from_the_start_A": 0.51, "largest_change_in_a_distance_under_3.5_A_from_the_start_A": 0.58, "guest's_Bader_charge_e": -0.59}, "notes_on_the_results": {"doubts": ["From its start at the searched site the grains slid by 0.5 Å, and neighbours' distances changed by up to 0.6 Å. So the boundary has changed its form, and the added resistance includes that.", "In r²SCAN and PBEsol and LAK and PBEsol+SOC this cell or the clean one lacks the second, refined self-consistent run, so their difference is less sure.", "In the transmission's longer slab r²SCAN leaves a force of 0.12 eV/Å on a relaxed atom."]}}], "the_boundary": {"about": "In r²SCAN, for the clean boundary in the periodic bicrystal. A bond joins atoms within 3.28 Å. An atom is disturbed if its neighbours lie, as a root mean square, over a tenth of the shortest bond from their places in either grain.", "lattice_constants_A": [3.845, 3.845, 3.845], "energy_J_m2": 1.634, "excess_volume_A3_per_A2": 0.4, "repeat's_area_A2": 16.5, "the_boundary's_plane_is": "a mirror", "disturbed_atoms_per_nm2": 30.3, "net_bonds_missing_per_nm2": 18.2, "shortest_distances_A": {"bicrystal": {"Ir–Ir": 2.41}, "bulk": {"Ir–Ir": 2.72}}}, "structure_at_6.05_guests_per_nm2": {"guest's_place_among_the_atoms_between_counted_from_0": 11, "repeat_in_the_plane_A": [[3.845, 0.0, 0.0], [1.9225, 4.2988, 0.0]], "lower_crystal": {"fills_the_heights_below_A": 4.04, "vectors_A": [[-3.845, 0.0, 0.0], [-1.9225, -4.2988, 0.0], [-1.9225, -1.7195, 0.8598]], "atoms_A": [["Ir", 3.844, 1.276, 7.049]]}, "atoms_between_A": [["Ir", 3.844, 2.145, 4.457], ["Ir", 1.922, 0.417, 5.328], ["Ir", 1.922, 2.997, 6.196], ["Ir", 3.844, 1.284, 7.021], ["Ir", 3.844, 3.857, 7.917], ["Ir", 1.922, 2.134, 8.78], ["Ir", 3.844, 0.433, 9.614], ["Ir", 3.844, 2.997, 10.454], ["Ir", 1.922, 1.233, 11.452], ["Ir", 1.922, 3.826, 12.109], ["Ir", 3.844, 2.071, 13.14], ["C", 1.922, 1.525, 13.606], ["Ir", 1.922, 3.306, 14.641], ["Ir", 1.921, 0.688, 15.416], ["Ir", 3.844, 2.501, 16.333], ["Ir", 1.921, 4.206, 17.154], ["Ir", 1.921, 1.599, 18.017], ["Ir", 3.844, 3.339, 18.872], ["Ir", 3.844, 0.762, 19.761], ["Ir", 1.921, 2.467, 20.6], ["Ir", 3.844, 4.186, 21.451], ["Ir", 3.844, 1.615, 22.331]], "upper_crystal": {"fills_the_heights_above_A": 22.749, "vectors_A": [[3.845, 0.0, 0.0], [1.9225, 4.2988, 0.0], [1.9225, 1.7195, 0.8598]], "atoms_A": [["Ir", 1.921, 2.467, 20.599]]}}, "run_times": ["r²SCAN relaxation between two leads, in our DFT code, 2 runs (37 to 38 atoms): 56 to 170 s each on 16 vCPUs (AMD EPYC).", "r²SCAN relaxation of a bicrystal and its third vector, in our DFT code (151 atoms): 19 s on one H200.", "r²SCAN relaxation of a bicrystal and its third vector, in our DFT code (150 atoms): 14 s on one H100.", "r²SCAN relaxation between two leads, in our DFT code, 2 runs (75 to 186 atoms): 16 to 39 s each on one H200.", "r²SCAN transmission in our DFT code, in which at least one calculation stopped for want of memory: 2,755 s on 32 vCPUs (Intel Xeon).", "r²SCAN transmission in our DFT code (276 atoms): 586 s on one H100.", "PBEsol transmission in our DFT code, 2 runs (111 to 276 atoms): 1,874 to 15,406 s each on 32 vCPUs (Intel Xeon).", "LAK transmission in our DFT code, in which at least one calculation stopped for want of memory: 1,608 s on 32 vCPUs (Intel Xeon).", "LAK transmission in our DFT code (276 atoms): 596 s on one H100.", "PBEsol+SOC transmission in our DFT code, in which at least one calculation stopped for want of memory: 559 s on 32 vCPUs (AMD EPYC).", "PBEsol+SOC transmission in our DFT code, 2 runs (111 to 276 atoms): 352 to 4,712 s each on one H100.", "r²SCAN transmission in our DFT code, 2 runs (55 to 56 atoms): 413 to 629 s each on 16 vCPUs (AMD EPYC).", "PBEsol transmission in our DFT code, 2 runs (55 to 56 atoms): 344 to 504 s each on 16 vCPUs (AMD EPYC).", "LAK transmission in our DFT code, 2 runs (55 to 56 atoms): 448 to 733 s each on 16 vCPUs (AMD EPYC).", "PBEsol+SOC transmission in our DFT code, 2 runs (55 to 56 atoms): 1,683 to 3,385 s each on 32 vCPUs (Intel Xeon).", "r²SCAN relaxation of a bicrystal and its third vector, in our DFT code, 4 runs (30 to 61 atoms): 53 to 149 s each on 16 vCPUs (AMD EPYC).", "r²SCAN transmission in our DFT code (111 atoms): 3,398 s on 32 vCPUs (Intel Xeon).", "LAK transmission in our DFT code (111 atoms): 1,351 s on 32 vCPUs (Intel Xeon)."]}